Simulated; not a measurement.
{"formula": "RbCrBr3", "space_group": "P-1", "property": "magnetic ground state among collinear orders", "method": {"name": "r²SCAN+U+rVV10 (U = 1 eV on Cr)", "program": "dft", "known_error": "On oxides and halides with a U in our tests, it told rightly whether a magnet has a net moment or is an antiferromagnet in 158 of 184, missed measured ordered moments by 0.3 μB on average, and gave an order to 10 of 11 that really have none. Its competing phases and elements may have used any of our builds. Put on one zero, their energies agreed within 0.13 meV per atom in nine of ten, but about one magnetic run in fifty ended in another state."}, "notes": ["The moments are spins alone, and a site's is that within a sphere whose radius is about 0.4 of its atom's shortest bond.", "A label such as Cr1 counts that element's sites, in the structure's order.", "In our tests on five chlorides and bromides, the gap in r²SCAN with a U was up to 1.5 eV too narrow.", "With a U, an order of the d orbitals can distort a crystal far more than it really does."], "caution": "Some of these results are doubtful; see the notes after them.", "values": {"magnetic_order": "ferrimagnetic", "kind_of_order_is_decided_in_this_method": true, "net_moment_μB_per_formula_unit": 0.0, "site_moments_μB": {"Cr1": 3.55, "Cr2": -3.55, "Br3": 0.04, "Br1": -0.04}, "list_of_orders": [{"order": "spins opposed in all of the Cr–Cr pairs at 3.30 Å and half at 7.30 Å", "energy_meV_per_magnetic_atom": -23}, {"order": "the ground state's order (spins opposed in all of the Cr–Cr pairs at 3.30 Å and none at 7.30 Å)", "energy_meV_per_magnetic_atom": -23}, {"order": "spins opposed in all of the Cr–Cr pairs at 3.30 Å and all at 7.30 Å", "energy_meV_per_magnetic_atom": -22}, {"order": "spins opposed in half of the Cr–Cr pairs at 3.30 Å and half at 7.30 Å", "energy_meV_per_magnetic_atom": -12.3}, {"order": "parallel spins", "energy_meV_per_magnetic_atom": 0}]}, "structure": {"cell": {"a": 6.544, "b": 7.276, "c": 7.322, "alpha": 60.76, "beta": 88.94, "gamma": 85.82}, "sites": [["Rb", "2i", 0.2409, 0.67, 0.6607], ["Cr", "1a", 0, 0, 0], ["Cr", "1d", 0.5, 0, 0], ["Br", "2i", 0.2014, 0.1681, 0.6622], ["Br", "2i", 0.2309, 0.1636, 0.1559], ["Br", "2i", 0.3171, 0.6607, 0.1655]], "relaxed_in": "r²SCAN+U+rVV10 (U = 1 eV on Cr)", "starting_structure": "a guess, made by putting other elements into a known structure and scaling its cell"}, "ground_state": {"method": "r²SCAN+U+rVV10", "program": "dft", "energy_above_hull_meV_per_atom": 0}, "notes_on_the_results": {"notes": ["By their coarse meshes of k-points, the list's energies can be several meV off.", "The crystal's relaxation began in space group C2/m with 10 atoms in the primitive cell, and didn't keep that symmetry.", "Its opposed Cr moments are equal, as in an antiferromagnet, and it counts as ferrimagnetic only because no symmetry relates their sites. Spins are opposed in all of the Cr1–Cr2 pairs at 3.27 Å.", "No state is clearly lower than this one, of those found from ten collinear starts. The list's distances and energies, per Cr, are from rougher runs with fewer k-points, on the structure to which parallel spins first relaxed. With the two compared states relaxed and with the full k-points, this state lies 24 meV per Cr below parallel spins. The list leaves out further states, from −12.3 up.", "Parallel spins gain 7.1 meV per Cr by a distortion that changes the crystal's symmetry, to which an opposed order led, and the comparison allows for that.", "The electrons with a U may settle in several states, and this is the lowest that a search found in this cell. The orbitals with a U have less symmetry than the starting structure, and the atoms were free to follow."]}}